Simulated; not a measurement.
{"formula": "Li3Tl2", "space_group": "R-3m", "property": "Bader charges", "method": {"name": "r²SCAN, with Bader's analysis of the density", "program": "our DFT code", "known_error": "In our tests on over 100 crystals, our DFT code's and VASP's mean charges of an element differed by 0.01 e in the median, and by about 0.3 e at most, in perchlorates, where our DFT code's match a calculation with all the electrons."}, "notes": ["A Bader charge is not an oxidation state: in a salt it's usually smaller, and in an alloy it also counts how the atoms share the space.", "Our own script averages the atoms' charges, and gives any maximum of the density on a bond between two like atoms of a non-metal or metalloid to those atoms.", "Electrons between the atoms, as in an electride, count as an atom's unless the density has a maximum there.", "The values leave out spin–orbit coupling."], "values": {"mean_charges_e": {"Li": 0.86, "Tl": -1.29}, "mean_basin_volumes_Å3": {"Li": 4.1, "Tl": 42.9}}, "structure": {"cell": {"a": 4.808, "c": 14.717}, "sites": [["Li", "3a", 0, 0, 0], ["Li", "6c", 0, 0, 0.4061], ["Tl", "6c", 0, 0, 0.2133]], "relaxed_in": "r²SCAN", "starting_structure": "a calculated one from the Alexandria database"}, "ground_state": {"method": "r²SCAN", "program": "our DFT code", "energy_above_hull_meV_per_atom": 0, "magnetic_order": "none"}, "run_times": {"this_property": ["Our DFT code, r²SCAN single point with Bader charges (5 atoms, 800 k-points): 10 s on 4 vCPUs (Intel Xeon)."]}}